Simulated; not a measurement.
{"formula": "BaSc2S4", "space_group": "Pnma", "property": "spin–orbit splittings at the band edges", "method": {"name": "r²SCAN with spin–orbit coupling", "program": "dft", "known_error": "In our tests on 11 semiconductors with no atom heavier than tellurium, r²SCAN's split-off energies were typically 5% under the measured ones (in Carrier and Wei, arXiv:cond-mat/0403409), while its gaps are usually too narrow, and its spin splittings have had only one test against measurement (Sakano et al., arXiv:1205.3005)."}, "notes": ["The bands, and so the gap, were made self-consistent with spin–orbit coupling, with no atom moved.", "The crystal has an inversion, which with time reversal keeps every level twofold, so no band's spins are split.", "The remaining notes are on the crystal's structure and ground state.", "The gap in r²SCAN is typically 20 to 30% too narrow, by our tests."], "caution": "Some of these results are doubtful; see the notes after them.", "values": {"r²SCAN_gap_without_the_coupling_eV": 1.67, "r²SCAN_gap_with_the_coupling_eV": 1.65, "valence_top_at": "Γ", "conduction_bottom_at": "Γ", "valence_spin_splitting_meV": 0, "valence_spin_splitting_coefficient_α_eV_Å": 0, "conduction_spin_splitting_meV": 0, "conduction_spin_splitting_coefficient_α_eV_Å": 0}, "structure": {"cell": {"a": 11.963, "b": 3.841, "c": 13.92}, "sites": [["Ba", "4c", 0.2404, 0.25, 0.1651], ["Sc", "4c", 0.0626, 0.25, 0.3929], ["Sc", "4c", 0.0776, 0.25, 0.9002], ["S", "4c", 0.0794, 0.25, 0.5746], ["S", "4c", 0.295, 0.25, 0.8503], ["S", "4c", 0.3824, 0.25, 0.5221], ["S", "4c", 0.475, 0.25, 0.2836]], "relaxed_in": "r²SCAN", "starting_structure": "a calculated one from the Alexandria database"}, "ground_state": {"method": "r²SCAN", "program": "dft", "energy_above_hull_meV_per_atom": 0, "magnetic_order": "none"}, "notes_on_the_results": {"notes": ["Without the coupling, the valence edge at Γ has three levels within 142 meV. With it, the second pair of levels there lies 96 meV lower than the first, and the third 190 meV lower. The closest fit to one threefold level has a split-off energy of 106 meV. That doesn't count as a value, since without the coupling another level lies only 89 meV beyond them, and may be among those pairs.", "Without the coupling, the conduction edge isn't a threefold level that lies clear of the other bands, so it gets no split-off energy."]}, "run_times": {"this_property": ["r²SCAN+SOC single point with band energies (28 atoms, 20 k-points, with a search for the band edges over many further k-points): 38 s on 16 vCPUs (AMD EPYC)."]}}